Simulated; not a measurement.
{"formula": "Y3MoO6", "space_group": "R-3", "property": "infrared spectrum", "method": {"name": "r²SCAN+U (U = 2.7 eV on Mo), from the harmonic vibrations at Γ and the Born charges, with those charges from Berry phases, and with the electronic permittivity in HSE06", "program": "dft", "known_error": "In our tests of r²SCAN on 200 measured infrared and Raman lines of 41 crystals, half of the frequencies were within 1.6% and nine in ten within 7%, soft ones worst, but no intensity was compared with a measurement; none of those tests was on a magnet."}, "notes": ["In our tests HSE06's electronic permittivity was 5% below the measured one in MnO, and 7 to 25% below PBEsol+U's in four oxides.", "By symmetry, the optical modes are 9Ag + 9Eg, seen in Raman spectra alone; and 10Au + 10Eu, seen in infrared spectra alone.", "The magnetic order has less symmetry than the atoms, and the modes are averaged over its domains, so any splitting that it causes is left out.", "The lines are at their harmonic, transverse frequencies. Stability away from Γ wasn't calculated. Intensities are areas, averaged over directions and for a mole of the formula as it's written. A relative one has the largest as 100, and is null where symmetry forbids the line. Brackets give the direction of the field that is absorbed. Only the main shares of the kinetic energy are given. A line with no motion named may still stretch bonds.", "The remaining notes are on the crystal's structure and ground state.", "The gap in r²SCAN+U may be too narrow, but a U on Mo or W can also open a gap in a crystal that is really a metal.", "r²SCAN+U can choose the wrong magnetic order, or give one to a crystal that really has none."], "caution": "Some of these results are doubtful; see the notes after them.", "structure": {"cell": {"a": 9.478, "c": 10.968}, "sites": [["Y", "18f", 0.041, 0.2665, 0.2057], ["Mo", "3a", 0, 0, 0], ["Mo", "3b", 0, 0, 0.5], ["O", "18f", 0.0266, 0.2121, 0.4039], ["O", "18f", 0.0279, 0.1859, 0.8767]], "relaxed_in": "r²SCAN+U (U = 2.7 eV on Mo)", "starting_structure": "a calculated one from the Alexandria database"}, "values": {"infrared_active_lines": 20, "strongest_line_cm-1": 347, "its_intensity_km_per_mol": 1505, "total_intensity_km_per_mol": 8105, "highest_polar_longitudinal_frequency_cm-1": 645, "lines": [{"frequency_cm-1": 113, "symmetry": "Eu (⊥ c)", "relative_intensity": 0, "raman_active": false, "kinetic_energy": "Y 69%, O 17%"}, {"frequency_cm-1": 121, "symmetry": "Au (∥ c)", "relative_intensity": 0, "raman_active": false, "kinetic_energy": "Y 56%, Mo 30%"}, {"frequency_cm-1": 144, "symmetry": "Ag", "relative_intensity": null, "raman_active": true, "kinetic_energy": "Y 93%"}, {"frequency_cm-1": 160, "symmetry": "Eu (⊥ c)", "relative_intensity": 0, "raman_active": false, "kinetic_energy": "Y 45%, Mo 44%"}, {"frequency_cm-1": 164, "symmetry": "Eg", "relative_intensity": null, "raman_active": true, "kinetic_energy": "Y 93%"}, {"frequency_cm-1": 173, "symmetry": "Au (∥ c)", "relative_intensity": 0, "raman_active": false, "kinetic_energy": "Y 61%, Mo 27%"}, {"frequency_cm-1": 178, "symmetry": "Ag", "relative_intensity": null, "raman_active": true, "kinetic_energy": "Y 97%"}, {"frequency_cm-1": 197, "symmetry": "Au (∥ c)", "relative_intensity": 6, "raman_active": false, "kinetic_energy": "Mo 60%, Y 37%"}, {"frequency_cm-1": 199, "symmetry": "Eg", "relative_intensity": null, "raman_active": true, "kinetic_energy": "Y 90%"}, {"frequency_cm-1": 231, "symmetry": "Eu (⊥ c)", "relative_intensity": 19, "raman_active": false, "kinetic_energy": "Mo 55%, Y 37%"}, {"frequency_cm-1": 244, "symmetry": "Ag", "relative_intensity": null, "raman_active": true, "kinetic_energy": "Y 92%"}, {"frequency_cm-1": 252, "symmetry": "Eu (⊥ c)", "relative_intensity": 10, "raman_active": false, "kinetic_energy": "Y 58%, Mo 28%"}, {"frequency_cm-1": 269, "symmetry": "Eg", "relative_intensity": null, "raman_active": true, "kinetic_energy": "Y 75%, O 25%"}, {"frequency_cm-1": 270, "symmetry": "Au (∥ c)", "relative_intensity": 6, "raman_active": false, "kinetic_energy": "Y 61%, O 21%, Mo 18%"}, {"frequency_cm-1": 281, "symmetry": "Eg", "relative_intensity": null, "raman_active": true, "kinetic_energy": "O 70%, Y 30%"}, {"frequency_cm-1": 295, "symmetry": "Eu (⊥ c)", "relative_intensity": 17, "raman_active": false, "kinetic_energy": "O 84%"}, {"frequency_cm-1": 303, "symmetry": "Ag", "relative_intensity": null, "raman_active": true, "kinetic_energy": "O 96%", "motion": "stretches Y–O"}, {"frequency_cm-1": 337, "symmetry": "Au (∥ c)", "relative_intensity": 27, "raman_active": false, "kinetic_energy": "O 83%"}, {"frequency_cm-1": 347, "symmetry": "Eu (⊥ c)", "relative_intensity": 100, "raman_active": false, "kinetic_energy": "O 85%"}, {"frequency_cm-1": 351, "symmetry": "Eg", "relative_intensity": null, "raman_active": true, "kinetic_energy": "O 97%", "motion": "stretches Y–O"}, {"frequency_cm-1": 361, "symmetry": "Au (∥ c)", "relative_intensity": 2, "raman_active": false, "kinetic_energy": "O 84%", "motion": "stretches Y–O"}, {"frequency_cm-1": 363, "symmetry": "Ag", "relative_intensity": null, "raman_active": true, "kinetic_energy": "O 95%", "motion": "stretches Y–O"}, {"frequency_cm-1": 372, "symmetry": "Ag", "relative_intensity": null, "raman_active": true, "kinetic_energy": "O 94%", "motion": "stretches Y–O"}, {"frequency_cm-1": 379, "symmetry": "Eu (⊥ c)", "relative_intensity": 95, "raman_active": false, "kinetic_energy": "O 84%"}, {"frequency_cm-1": 380, "symmetry": "Au (∥ c)", "relative_intensity": 28, "raman_active": false, "kinetic_energy": "O 91%", "motion": "stretches Y–O"}, {"frequency_cm-1": 382, "symmetry": "Eg", "relative_intensity": null, "raman_active": true, "kinetic_energy": "O 96%", "motion": "stretches Y–O"}, {"frequency_cm-1": 408, "symmetry": "Ag", "relative_intensity": null, "raman_active": true, "kinetic_energy": "O 99%", "motion": "stretches Y–O"}, {"frequency_cm-1": 410, "symmetry": "Au (∥ c)", "relative_intensity": 72, "raman_active": false, "kinetic_energy": "O 85%"}, {"frequency_cm-1": 420, "symmetry": "Eu (⊥ c)", "relative_intensity": 68, "raman_active": false, "kinetic_energy": "O 88%", "motion": "stretches Y–O"}, {"frequency_cm-1": 453, "symmetry": "Eg", "relative_intensity": null, "raman_active": true, "kinetic_energy": "O 97%", "motion": "stretches Y–O"}, {"frequency_cm-1": 468, "symmetry": "Au (∥ c)", "relative_intensity": 7, "raman_active": false, "kinetic_energy": "O 88%", "motion": "stretches Y–O"}, {"frequency_cm-1": 470, "symmetry": "Eu (⊥ c)", "relative_intensity": 45, "raman_active": false, "kinetic_energy": "O 93%", "motion": "stretches Y–O and Mo–O"}, {"frequency_cm-1": 517, "symmetry": "Eg", "relative_intensity": null, "raman_active": true, "kinetic_energy": "O 99%", "motion": "stretches Y–O and Mo–O"}, {"frequency_cm-1": 521, "symmetry": "Au (∥ c)", "relative_intensity": 22, "raman_active": false, "kinetic_energy": "O 98%", "motion": "stretches Y–O and Mo–O"}, {"frequency_cm-1": 565, "symmetry": "Eu (⊥ c)", "relative_intensity": 14, "raman_active": false, "kinetic_energy": "O 96%", "motion": "stretches Y–O"}, {"frequency_cm-1": 581, "symmetry": "Eg", "relative_intensity": null, "raman_active": true, "kinetic_energy": "O 99%", "motion": "stretches Y–O and Mo–O"}, {"frequency_cm-1": 597, "symmetry": "Ag", "relative_intensity": null, "raman_active": true, "kinetic_energy": "O 98%", "motion": "stretches Mo–O and Y–O"}, {"frequency_cm-1": 634, "symmetry": "Ag", "relative_intensity": null, "raman_active": true, "kinetic_energy": "O 99%", "motion": "stretches Mo–O and Y–O"}]}, "ground_state": {"method": "r²SCAN+U", "program": "dft", "energy_above_hull_meV_per_atom": 0, "magnetic_order": "antiferromagnetic"}, "notes_on_the_results": {"notes": ["The second strongest line, at 379 cm⁻¹, is 95% as strong as the strongest, so a small error could make them change places.", "The Born charges, as means over directions and each element's atoms, are 3.72 for Y, 3.00 for Mo and −2.36 for O."]}, "run_times": {"this_property": ["r²SCAN+U finite-difference Γ-point phonons with their ground state (40 atoms, 3×3×3 k-mesh, spin-polarised): 3.7 h on 16 vCPUs (AMD EPYC).", "r²SCAN+U single point with Berry-phase polarisation, 121 runs (40 atoms, 3×3×3 k-mesh, spin-polarised): 2.9 to 5.4 min each on 16 vCPUs (AMD EPYC), summing to 8.3 h.", "HSE06 single point (40 atoms, 8 k-points, spin-polarised): 20 min on 16 vCPUs (AMD EPYC).", "HSE06 DFPT permittivity and Born charges with their ground state (40 atoms, 8 k-points, spin-polarised): 30 min on 32 vCPUs (AMD EPYC).", "Together these used 214 vCPU-hours."]}}